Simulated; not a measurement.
{"formula": "YInF6", "space_group": "Fm-3m", "property": "point defect", "of": {"defect": "Mg on In's site"}, "method": {"name": "r²SCAN supercell at one k-point, searched from several starting structures in PBEsol, relaxed in VASP, given its energies by single points in our DFT code, corrected for its size, and set against HSE06's band edges", "program": "VASP 6.6.1 for the supercells' structures, with our DFT code for their energies, our DFT code for the band edges and the permittivity, and pydefect 0.10.1 for the correction", "known_error": "Twenty-four acceptors' levels were 0.26 eV from measured ones on average, and mostly too deep, and localised holes were up to 0.8 eV too deep; formation energies were 0.5 eV off for Schottky and Frenkel pairs, nearly all in halides, and a like calculation of neutral oxygen vacancies was 0.8 eV off. All those tests but the oxygen vacancies' had VASP's energies for the supercells, and not our DFT code's. The cells weren't relaxed again in our DFT code, which would usually change the energies only slightly. A capture's relaxation and emission peak are more sensitive to that."}, "notes": ["The remaining notes are on the crystal's structure and ground state.", "The gap of a halide in r²SCAN is typically 25 to 35% too narrow, by our tests."], "caution": "Some of these results are doubtful; see the notes after them.", "structure": {"cell": {"a": 8.488}, "sites": [["Y", "4a", 0, 0, 0], ["In", "4b", 0.5, 0.5, 0.5], ["F", "24e", 0.2558, 0, 0]], "relaxed_in": "r²SCAN", "starting_structure": "a calculated one from the Alexandria database"}, "values": {"host_band_gap_eV": 8.29, "stable_charges": [0, -1], "further_charges_may_be_stable": true, "transition_levels": [{"charges": "0/-1", "above_valence_band_eV": 3.17, "below_conduction_band_eV": 5.12, "kind": "hole localised at the defect"}], "formation_energy_with_fermi_level_at_valence_band_top_eV": {"0": 1.18, "-1": 4.36}, "formation_energy_with_fermi_level_in_mid_gap_eV": 0.21, "growth_for_these_energies": {"favours_the_defect": "most", "chemical_potentials_from_elements_at_0_K_eV": {"Mg": -9.33, "In": -7.95}, "in_equilibrium_with": ["the phases into which the crystal would decompose, in its place", "F₂ gas at 1000 K and 1 bar", "solid InF₃ from the Materials Project", "solid MgF₂ from the Materials Project"]}, "unpaired_electrons": {"0": 1, "-1": 0}, "capture_of_a_carrier": {"charge_before": 0, "captures": "electron", "zero_phonon_line_eV": 5.12, "relaxation_energy_eV": 2.23, "mean_phonon_energy_meV": 40, "huang_rhys_factor": 55.0, "classical_barrier_to_nonradiative_capture_eV": 0.94, "emission_peak_if_radiative_eV": 2.9, "emission_width_at_300_K_eV": 0.87}}, "ground_state": {"method": "r²SCAN", "program": "our DFT code", "energy_above_hull_meV_per_atom": 53, "magnetic_order": "none"}, "notes_on_the_results": {"notes": ["Charges from +3 to −1 were calculated, in a supercell of 48 atoms whose images lie 10.4 Å apart. There, at one mean-value k-point, away from Γ, VASP relaxed 18 defect structures with PBEsol, and then, with r²SCAN, the best at each charge that the defect held. A relaxation stops, often at its first step in the second functional, once it is predicted to gain under 4 meV more in the first or 8 meV in the second, and that gain is counted. One that runs out of steps may have up to 50 meV left. The size correction (after Kumagai and Oba) uses a static permittivity of 5.5.", "Aligned by the mean electrostatic potential, HSE06's valence-band top lies 1.10 eV below r²SCAN's, and its conduction-band bottom 0.31 eV above r²SCAN's, whose gap is 6.89 eV with the supercell's settings. Unless it is said below, a deep level stays put while those edges move, so its depth changes by that edge's shift.", "The formation energies and levels are from single points in our DFT code with r²SCAN, at the same k-point, on the structures that VASP relaxed: the perfect cell's and the defect's at charges of +1, 0 and −1, and also as the trapped hole distorts it. The elements' energies are our DFT code's too, as the chemical potentials are. The structures, the spins, the orbitals that decide which states count and the relaxation that follows a capture are VASP's. So are r²SCAN's own gap and band edges above, and the energy by which the perfect crystal traps a carrier, which therefore compares only roughly with the energies here. Any other structure's energy is VASP's, plus the two codes' difference at the nearest of those charges.", "At the level (0/−1) the hole is localised on a single F (one with 1 Mg and 1 Y neighbours). Its energy is taken from the orbital that it empties, in the distorted cell with that orbital filled, since r²SCAN would spread it out, and moves with the valence-band top from r²SCAN to HSE06. It isn't known whether the defect can turn positive, since no starting structure put a second hole into the first one's distortion.", "At a charge of −1, it has 6 F at 1.99 to 2.02 Å, where In had 6 F at 2.07 Å. At a charge of 0 the defect has the localised hole. 92% of its orbital is on one F. The F's bond to Mg, of 2.02 Å, lengthens by 0.08 Å, and its bond to Y, of 2.13 Å, lengthens by 0.43 Å.", "These energies put the crystal 53 meV per atom above its competing phases of other formulas, so it is taken as level with them, which narrows the chemical potentials' range or fixes them.", "At a charge of 0 the defect can capture an electron from the conduction-band bottom, which frees 5.12 eV. The atoms then move, by 3.9 amu^½ Å in mass-weighted distance, and give 2.23 eV to phonons, so the emission peaks at 2.90 eV. Of that relaxation, 0.75 eV is the correction for the cell's size, mostly for the ions' polarisation beyond it. The motion and its forces are only those within the cell. By the forces that set off that motion, the phonons' mean energy is 40 meV, and so the Huang–Rhys factor is 55. That makes the band 0.71 eV wide at half its height in the cold, and 0.87 eV at 300 K. The two states' parabolas cross 0.94 eV up, which is the classical barrier to capture without light. Any error in HSE06's gap passes into these energies. Stiff modes rule the phonons' mean energy, so the Huang–Rhys factor is a lower bound. The electron is taken from its band's edge, though by this method it first traps itself in this crystal, by 0.92 eV, which would lower the zero-phonon line by as much. In our tests in GaN, this method's emission peaks were 0.15 to 0.9 eV too low.", "These further numbers aren't settled. A state at a charge of +1 isn't counted, since this method can't put a further, loosely held hole on the same footing as the trapped first one. If it is counted, then by r²SCAN's own states, at +3, +2, +1, 0 and −1, without the trapped one, (+1/0) lies 0.96 eV above the valence-band top.", "By this method a hole also traps itself in the perfect crystal, by 1.83 eV, so no more than the rest of its depth binds it to the defect.", "F₂ is taken as no richer than at 1000 K and 1 bar, and all else is at 0 K. With the Fermi level less than 3.94 eV below the conduction-band bottom its energy is below zero, so it would form until it had pushed the Fermi level back. No growth is in equilibrium with so unstable a crystal. Its own atoms' chemical potentials are on average 0.05 eV higher than those that are used, and one element's may be many times that, which would shift the formation energies, but not the levels.", "Only the nearest neighbours are listed, so longer bonds may be left out. HSE06 often makes so wide a gap too narrow, by a few tenths of an eV or, in the widest, by over 2 eV, so levels may lie further from one edge or both than is given, and one just inside the true gap may be missed. The edges' error also passes into the formation energies of charged states, and of those with a shallow or localised carrier."]}, "run_times": {"this_property": ["Our DFT code, r²SCAN single point (8 atoms, 4×4×4 k-mesh): 7 s on 4 vCPUs (Intel Xeon).", "Our DFT code, HSE06 single point (8 atoms, 3×3×3 k-mesh): 4 s on 16 vCPUs (AMD EPYC).", "Our DFT code, r²SCAN single point with band energies (8 atoms, 5×5×5 k-mesh, bands at 4 k-points): 8 s on 4 vCPUs (Intel Xeon).", "Our DFT code, r²SCAN DFPT Γ-point phonons, permittivity and Born charges with their ground state (8 atoms, 4×4×4 k-mesh, further k-points of its own for the field's response): 26 s on 4 vCPUs (AMD EPYC).", "pydefect, finite-size charge corrections, 29 runs: 1 to 3 s each on 4 vCPUs, summing to 56 s.", "Our DFT code, r²SCAN single point, 5 runs (48 atoms, 1 k-point): from 13 s (charged cell) to 94 s (spin-polarised, charged cell) on 4 vCPUs (Intel Xeon), summing to 3.3 min.", "Our DFT code, r²SCAN single point with band energies (8 atoms, 5×5×5 k-mesh, bands at 16 k-points): 6 s on 4 vCPUs (Intel Xeon).", "Its runs, timed or not, include those on the perfect crystal, and any on an element, but not those behind its hull of competing phases."]}}